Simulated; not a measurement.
{"formula": "Cs2AgBiBr6", "space_group": "Fm-3m", "property": "the elastic constants, and the bulk, shear and Young's moduli", "method": {"name": "small strains, starting from the crystal as relaxed in MS2", "program": "VASP 6.6.1", "run_in": "MS2", "as_run": ["VASP strained the relaxed crystal, in MS2."], "in_general": "The cell is strained slightly along each independent direction, its atoms are relaxed, and the elastic constants are read from the stresses, in the ground state's own method and magnetic order. The moduli are Hill's means for a dense polycrystal at 0 K. They say how a perfect crystal gives at first, and nothing of when it yields or breaks. Our DFT code, VASP or ABINIT gives the forces and stresses, and our own scripts fit the constants to them. Outside our DFT code they also relax the atoms, and they correct VASP's stress for its cutoff."}, "notes": ["VASP strained the relaxed crystal, in MS2."], "values": {"bulk_modulus_in_GPa": 24, "shear_modulus_in_GPa": 9, "Young's_modulus_in_GPa": 24}, "structure": {"cell": {"a": 11.311}, "sites": [["Cs", "8c", 0.25, 0.25, 0.25], ["Ag", "4a", 0, 0, 0], ["Bi", "4b", 0.5, 0.5, 0.5], ["Br", "24e", 0.2479, 0, 0]], "relaxed_in": "MS2", "starting_structure": "a calculated one from the Materials Project"}, "notes_on_the_results": {"notes": ["Elastic constants in GPa (atoms relaxed under strains of about 1%): C₁₁ = 40.0, C₁₂ = 16.6, C₄₄ = 7.7.", "A polycrystal, by Hill's mean: bulk modulus 24.4 GPa, shear modulus 9.1 GPa, Young's modulus 24.3 GPa, Poisson's ratio 0.33."]}, "run_times": {"this_calculation": ["The learned potential PET-OMat, finite-difference Hessian to precondition DFT's relaxation, 3 runs (10 atoms): 9 s each on 4 vCPUs (AMD EPYC), summing to 27 s.", "VASP, MS2 relaxation in a fixed cell for the elastic constants, 3 runs (10 atoms, 4×4×4 k-mesh): from 76 s (1 step) to 3.9 min (3 steps) on 16 vCPUs, summing to 8.6 min.", "Together these used 2.3 vCPU-hours."]}}